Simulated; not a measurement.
{"formula": "CaIn2Se4", "space_group": "Cccm", "property": "spin–orbit splittings at the band edges", "method": {"name": "r²SCAN with spin–orbit coupling", "program": "dft", "known_error": "In our tests on 11 semiconductors with no atom heavier than tellurium, r²SCAN's split-off energies were typically 5% under the measured ones (in Carrier and Wei, arXiv:cond-mat/0403409), while its gaps are usually too narrow, and its spin splittings have had only one test against measurement (Sakano et al., arXiv:1205.3005)."}, "notes": ["The bands, and so the gap, were made self-consistent with spin–orbit coupling, with no atom moved.", "The crystal has an inversion, which with time reversal keeps every level twofold, so no band's spins are split.", "Coordinates of k are in the reciprocal axes of the conventional cell.", "The remaining notes are on the crystal's structure and ground state.", "The gap in r²SCAN+rVV10 is typically 20 to 30% too narrow, by our tests."], "values": {"r²SCAN_gap_without_the_coupling_eV": 2.02, "r²SCAN_gap_with_the_coupling_eV": 1.99, "valence_top_at": "near k = (0, 0, 0.38)", "conduction_bottom_at": "near k = (0.5, 0, 0)", "valence_spin_splitting_meV": 0, "valence_spin_splitting_coefficient_α_eV_Å": 0, "conduction_spin_splitting_meV": 0, "conduction_spin_splitting_coefficient_α_eV_Å": 0}, "structure": {"cell": {"a": 6.756, "b": 10.603, "c": 10.683}, "sites": [["Ca", "4a", 0, 0, 0.25], ["In", "8l", 0.0039, 0.2774, 0], ["Se", "8k", 0.25, 0.25, 0.1859], ["Se", "8l", 0.2147, 0.9333, 0]], "relaxed_in": "r²SCAN+rVV10", "starting_structure": "a calculated one, made by putting other elements into a structure from the Materials Project or the Crystallography Open Database and relaxing it with the learned potential PET-OMat"}, "ground_state": {"method": "r²SCAN+rVV10", "program": "dft", "energy_above_hull_meV_per_atom": 24, "magnetic_order": "none"}, "notes_on_the_results": {"notes": ["Without the coupling, neither edge is a threefold level that lies clear of the other bands, so no split-off energy is given."]}, "run_times": {"this_property": ["r²SCAN single point, 2 runs (14 atoms): 15 s (32 k-points) and 24 s (108 k-points) on 4 vCPUs (AMD EPYC).", "r²SCAN single point with band energies (14 atoms, 32 k-points, bands at 56 k-points): 12 s on 16 vCPUs (AMD EPYC).", "r²SCAN single point with band energies, 2 runs (14 atoms, 32 k-points): 24 s (bands at 14 k-points) and 35 s (bands at 29 k-points) on 4 vCPUs (AMD EPYC).", "r²SCAN+SOC single point with band energies (14 atoms, 32 k-points, with a search for the band edges over many further k-points): 24 s on 16 vCPUs (AMD EPYC).", "Together these used 16 vCPU-minutes."]}}